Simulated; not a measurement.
{"formula": "SmH3", "space_group": "P-3c1", "property": "refractive index and optical absorption", "method": {"name": "r²SCAN by independent particles, moved to HSE06's gap, without excitons, local fields, phonons or spin–orbit coupling", "program": "our DFT code"}, "notes": ["Optical spectrum by independent particles, in our DFT code with r²SCAN, without excitons, local fields, phonons or spin–orbit coupling. Every transition is moved up by 0.29 eV, which makes the least direct gap 0.43 eV, as in HSE06. That is also its band gap.", "The remaining notes are on the crystal's structure and ground state.", "Sm is calculated as trivalent, with its 4f electrons held in the core, so their moment and levels are left out. Its PAW file is pslibrary's, regenerated with an added f projector that was set by agreement with VASP."], "caution": "Some of these results are doubtful; see the notes after them.", "structure": {"cell": {"a": 6.533, "c": 6.801}, "sites": [["Sm", "6f", 0.3371, 0, 0.25], ["H", "2a", 0, 0, 0.25], ["H", "4d", "1/3", "2/3", 0.1855], ["H", "12g", 0.0302, 0.3513, 0.9081]], "relaxed_in": "r²SCAN", "starting_structure": "a calculated one from the Materials Project"}, "values": {"refractive_index_at_589_nm": null, "onset_of_direct_absorption_at_1_per_μm_eV": null}, "ground_state": {"method": "r²SCAN", "program": "our DFT code", "energy_above_hull_meV_per_atom": 0, "magnetic_order_without_4f_moments": "none"}, "notes_on_the_results": {"notes": ["The unshifted direct gap is under 0.15 eV. The dipoles grow as one over that gap, and a shift doesn't shrink them, so the absorption near the edge can be far too high. So none of the figures in these notes is given as a value.", "The transition across r²SCAN's least direct gap, at Γ, is forbidden or nearly so: its Kane energy 2|p|²/m is under 0.01 eV. The first one at that point whose mean Kane energy is 1 eV or more lies 2.84 eV higher.", "Averaged over polarisations, absorption reaches 1 per μm (10⁴ cm⁻¹) at 2.24 eV, which is 1.81 eV above the band gap of 0.43 eV, and 10 per μm at 2.99 eV. At 589 nm (2.10 eV) it is 0.04 per μm. Direct absorption that is under 1 per μm, but can still matter in a thick piece, begins at the least direct gap of 0.43 eV.", "Some polarisation reaches 1 per μm at 2.22 eV, and at 2.39 eV all of them do, a spread of 0.17 eV. By axis, it is first reached at 2.39 eV across c and 2.22 eV along c.", "Up to 7 eV, the mean ε₂ has peaks of 6.2 at 3.2 eV and 7.4 at 4.2 eV.", "With the ions held, the mean permittivity is 6.37 in the static limit, for a long-wave index of 2.52 and a birefringence of 0.078. At 589 nm the mean refractive index is 2.84 (2.82 across c and 2.88 along c), with a birefringence of 0.060. That photon's energy lies above the direct gap, so the index there is the real part of a complex one, and can change fast with the wavelength. The mean index rises by 0.2527 from 656 to 486 nm, for an Abbe number of 7.3, which doesn't count, since the crystal absorbs at or near those wavelengths.", "Sunlight (AM1.5G) offers 66.8 mA/cm² above the band gap of 0.43 eV, of which a film 500 nm thick on a mirror, with no reflection at its front, absorbs 10.3. With only the radiative loss of a perfect absorber with that gap, the film's efficiency would be 1.3%.", "The shift exceeds the gap that it corrects, so the strength of the absorption near the edge is uncertain. The 4f electrons of Sm are held in the core, so every transition from or to them is missing.", "The remaining notes are on the crystal's structure and ground state.", "In r²SCAN, a gap as narrow as this crystal's is often half the real one, or less."], "on_the_method": {"known_error": "Our tests don't cover a spectrum that fails its checks."}}, "run_times": {"this_property": ["Our DFT code, HSE06 single point (24 atoms, 4×4×4 k-mesh): 31 s on 16 vCPUs (AMD EPYC).", "Our DFT code, HSE06 single point with band energies (24 atoms, 4×4×4 k-mesh, bands at 4 k-points): 2.1 min on 16 vCPUs (AMD EPYC).", "Our DFT code, r²SCAN single point with independent-particle optics, 2 runs (24 atoms, 144 k-points): 16 s (1 k-point for the optics, 58 empty bands) and 12 min (91 empty bands) on 4 vCPUs (AMD EPYC).", "Together these used 91 vCPU-minutes."]}}